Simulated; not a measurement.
{"step": "SiCl3CH2CHCH2* → CH2CHCH2* + SiCl3*", "face": "IrSi(011)", "about": "Part of a network of reactions for the thermal atomic layer deposition of IrSi on itself. The slab was cut from the crystal at rev-vdW-DF2's lattice (a = 5.556, b = 3.295, c = 6.265 Å), and is 7.4 Å thick, with its lowest 50% of atoms held and Si outermost. In rev-vdW-DF2 it had the lowest surface energy, by only 1 to 3%, of 38 endings of 9 low-index faces that aren't polar, each in its smallest cell, at chemical potentials midway between those of the film's equilibria with its two neighbouring solids. In rev-vdW-DF2's tests of this slab with Cl, CO and an adatom, a finer k-mesh than the energies' moved an energy of adsorption by up to 0.03 eV (1.6%), and more held layers by 0.07 eV (4.1%), where the percentages are of those energies' mean size.", "method": "Plane-wave PAW DFT in our DFT code. rev-vdW-DF2 made the structures and vibrations, from starts that learned potentials proposed, and r²SCAN+rVV10, optB88-vdW and RPBE are single points on those structures. optB88-vdW is close kin to rev-vdW-DF2, so their agreement shows little, and RPBE has no dispersion, so it binds large fragments too weakly. A star marks what is adsorbed. Each fragment is alone in its cell on a clean face, where a film that grows is crowded and rough. Energies are electronic, with no zero-point energy unless they say so. The slab is Ir48Si48, with its lowest 48 atoms held, in a cell of 1.57 nm² by 25 Å, with a dipole correction. Its k-mesh is 2×2 shifted for structures and 2×2 shifted for energies, which are extrapolated from a Gaussian smearing of 0.2 eV. Each energy had a search for lower electronic states. rev-vdW-DF2's also tested for a magnet, and the other methods have spin only where it found one. Wavenumbers are with the slab held still, so by the reduced mass the stretch of a bond to one of its atoms is too low, by up to about half where that atom is much the lighter. Reactants and products are each at their lowest found, and apart, from runs that aren't among those timed here. For a metal complex that any cycle doses, a whole silane, H2, O2, O3 and N2O, that is only among the forms in which it lands from the gas. Free molecules and solids were relaxed in rev-vdW-DF2 too, in cells and meshes of their own, and each method has one cutoff for them and the slab. Atoms count as bonded within 1.22 times the sum of their covalent radii plus 0.1 Å, and hollows of different stacking aren't told apart.", "search": "The learned potential PET-MAD began 18 scans and 40 guesses with the bonds half made, and refined the lowest, which it also tried at 24 other places. Another learned potential climbed from 32 copies of the lowest tops. DFT tried 3 of the lowest paths, and a lower one may exist. Moves between sites and conformers are taken to be faster than the step. One calculator jumped between all these structures, which is the likely cause of any warning on its trajectory's energy.", "known_errors": ["Against 15 barriers of small molecules on Ru, Rh, Ir and NiAl, derived from measurements (three are those of functionals that match molecular beams, one of them RPBE), the mean absolute error was 0.41 eV (46% of the mean size) in rev-vdW-DF2, 0.50 (55%) in r²SCAN+rVV10, 0.35 (39%) in optB88-vdW and 0.16 (18%) in RPBE. On average rev-vdW-DF2 put the 7 from the gas 0.56 eV (77%) too low, the 5 splittings on the surface 0.29 eV (31%) too low and the 3 recombinations 0.28 eV (22%) too high. In rev-vdW-DF2, 29 differences between them of over 0.2 eV (0.87 on average) were 58% off, and 86% had the right sign. So rev-vdW-DF2 missed our pass mark (0.2 eV and 25%, with differences under 50% off and 85% right in sign). RPBE met it. Trends between faces are barely tested. No measured case had a halogen, a precursor or a large ligand, or was on Mo or a silicide.", "A random 162 steps were searched again on PET-MAD alone, about three times as hard and from another seed. In rev-vdW-DF2 its top was over 0.1 eV lower (about 14% of a typical barrier) in 24, and that much higher in 11. Only 10 of the lower ones were converged saddles that lead to the products, and those were at most 0.5 eV lower.", "As a test of the program alone, VASP made r²SCAN+rVV10 single points on the same structures for 1099 steps of smaller fragments without spin. Its barriers differed from our DFT code's by a mean 0.004 eV (0.6% of their mean size), and by at most 0.03."], "outcome": "The top is a saddle that was converged on DFT's forces, with a negative curvature along its mode. DFT relaxations from its two sides gave the structures before and after it. Those could stop at 0.05 eV/Å, so either may be a shelf and no true minimum.", "top_above_the_reactants_eV": {"rev-vdW-DF2": 1.37, "r²SCAN+rVV10": 1.61, "optB88-vdW": 1.41, "RPBE": 1.59, "range": "0.24 eV, 16% of their mean size (0.24 eV without RPBE)"}, "top_above_the_free_molecule_eV": {"rev-vdW-DF2": 0.07, "r²SCAN+rVV10": 0.01, "optB88-vdW": 0.12, "RPBE": 1.5, "range": "1.49 eV, 351% of their mean size (0.11 eV without RPBE)", "signs": "too near zero to tell"}, "reaction_energy_eV": {"rev-vdW-DF2": -1.19, "r²SCAN+rVV10": -1.38, "optB88-vdW": -1.05, "RPBE": -0.8, "range": "0.58 eV, 52% of their mean size (0.33 eV without RPBE)", "signs": "agree"}, "rates": {"about": "By transition-state theory, at kT/h over the highest in free energy of the top and the two sides, with no tunnelling, diffusion or count of equivalent paths. Where two fragments meet, a constant is per site, and is to be multiplied by both coverages. The adsorbate's atoms vibrate harmonically on a rigid slab, with imaginary modes and those under 50 cm⁻¹ raised to that, which understates the entropy of what is loosely bound.", "°C": [200, 300, 400], "forward": {"rev-vdW-DF2_zero_point_change_to_the_top_eV": -0.06, "rev-vdW-DF2_prefactor_over_the_top_at_300_°C_per_s": "3.2e+13", "log10_rate_constant_per_s": {"rev-vdW-DF2": [-0.6, 1.9, 3.7], "r²SCAN+rVV10": [-3.1, -0.1, 2.0], "optB88-vdW": [-1.1, 1.6, 3.4], "RPBE": [-3.0, 0.0, 2.1], "range": [2.5, 2.0, 1.7], "range_without_RPBE": [2.5, 2.0, 1.7]}}, "backward": {"rev-vdW-DF2_zero_point_change_to_the_top_eV": -0.02, "rev-vdW-DF2_prefactor_over_the_top_at_300_°C_per_s": "4.2e+13", "log10_rate_constant_per_s": {"rev-vdW-DF2": [-13.5, -8.7, -5.3], "r²SCAN+rVV10": [-18.0, -12.4, -8.5], "optB88-vdW": [-12.4, -7.8, -4.6], "RPBE": [-11.7, -7.2, -4.0], "range": [6.3, 5.2, 4.5], "range_without_RPBE": [5.6, 4.6, 3.9]}}, "from_the_gas": {"about": "Of an ideal gas that is trapped at every collision, and then either leaves or takes this step, on 15 sites a nm².", "collisions_per_site_and_s_at_10_Pa": [6100.0, 5500.0, 5100.0], "log10_chance_per_collision": {"rev-vdW-DF2": [-6.6, -6.3, -6.1], "r²SCAN+rVV10": [-5.9, -5.8, -5.6], "optB88-vdW": [-7.1, -6.7, -6.5], "RPBE": [-21.9, -18.9, -16.8], "range": [16.0, 13.1, 11.2], "range_without_RPBE": [1.2, 0.9, 0.9]}}}, "in_rev-vdW-DF2": {"apart": {"SiCl3CH2CHCH2*": "C to 1 Si; C to 1 Ir", "CH2CHCH2*": "C to 1 Si (×2); C to 1 Ir", "SiCl3*": "Si to 1 Ir; Cl to 1 Si"}, "along_the_path": {"before": {"eV_against_the_top_on_the_structures_mesh": -1.29, "parting_C6–Si9_Å": 1.88, "bonded": "C to 1 Si; C to 1 Ir"}, "top": {"eV_against_the_top_on_the_structures_mesh": 0.0, "parting_C6–Si9_Å": 2.6, "bonded": "C to 1 Si; C to 1 Ir; Cl to 1 Si"}, "after": {"eV_against_the_top_on_the_structures_mesh": -0.63, "parting_C6–Si9_Å": 3.83, "bonded": "C to 1 Si; C to 1 Ir (×2); Cl to 1 Si (×2)"}}, "at_the_top": {"bonds_to_the_slab_Å": {"C1–Si(s)": [1.9], "C4–Ir(s)": [2.29], "Cl10–Si(s)": [2.28]}, "own_bonds_Å": {"C1–C4": 1.5, "C4–C6": 1.41, "Si9–Cl10": 2.45, "Si9–Cl11": 2.11, "Si9–Cl12": 2.12}, "bader_charge_e": -1.08, "bader_charges_e": {"C1": -0.63, "C4": -0.09, "C6": -0.12, "Si9": 1.6, "Cl10": -0.68, "Cl11": -0.7, "Cl12": -0.72}, "work_function_eV": {"clean": 4.95, "with_it": 5.16}, "d_band_centre_of_the_bonded_atoms_when_clean_eV": -2.14, "largest_move_of_a_slab_atom_Å": 0.19, "wavenumbers_cm-1": "217i 19 40 57 71 84 99 142 144 177 182 182 195 247 388 418 439 478 591 710 795 840 899 957 973 1063 1139 1207 1343 1386 1437 2952 2987 3018 3040 3136", "structure_Å": "C1 0.00 0.00 1.92; H2 0.79 0.51 2.49; H3 -0.95 0.02 2.49; C4 0.38 -1.39 1.49; H5 1.44 -1.52 1.28; C6 -0.32 -2.55 1.92; H7 -0.08 -3.54 1.56; H8 -1.27 -2.45 2.44; Si9 1.30 -3.31 3.80; Cl10 2.03 -5.16 2.38; Cl11 1.77 -4.33 5.58; Cl12 3.00 -2.08 3.48; Si(s) -0.29 0.67 0.17; Ir(s) -0.46 -1.78 -0.60; Si(s) 1.93 -4.99 0.10"}}, "notes": ["SiCl3CH2CHCH2* is taken as it lands from the gas, with no full bond from its Si to the slab. A form with one may be much lower, and may be the one in which it lands on another face."], "run_times": ["a search for a fragment's poses with the learned potential PET-MAD (108 atoms): 928 s on 16 vCPUs (AMD EPYC).", "a search for a step's saddles with the learned potential PET-MAD (108 atoms): 2,647 s on 16 vCPUs (Intel Xeon).", "rev-vdW-DF2 search for a saddle and its ends in our DFT code, with the learned potential PET-MAD choosing the steps, 2 runs (108 atoms): 787 to 944 s each on 16 vCPUs (AMD EPYC, Intel Xeon).", "rev-vdW-DF2 relaxation of a slab in our DFT code (96 atoms): 55 s on 16 vCPUs (AMD EPYC).", "rev-vdW-DF2 single point on a slab in our DFT code, with a search for lower electronic states, 3 runs (96 to 108 atoms): 29 to 268 s each on 16 vCPUs (AMD EPYC).", "r²SCAN+rVV10 single point on a slab in our DFT code, with a search for lower electronic states, 2 runs (96 to 108 atoms): 116 to 255 s each on 16 vCPUs (AMD EPYC, Intel Xeon).", "optB88-vdW single point on a slab in our DFT code, with a search for lower electronic states, 2 runs (96 to 108 atoms): 31 to 53 s each on 16 vCPUs (AMD EPYC).", "RPBE single point on a slab in our DFT code, with a search for lower electronic states, 2 runs (96 to 108 atoms): 21 to 29 s each on 16 vCPUs (AMD EPYC).", "searches for saddles and their ends with a learned potential, and not DFT (108 atoms): 19 s on one shared H100.", "rev-vdW-DF2 force constants of an adsorbate by finite differences in our DFT code, 2 runs (108 atoms): 702 to 4,195 s each on 16 vCPUs (AMD EPYC, Intel Xeon)."]}